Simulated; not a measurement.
{"formula": "AgCuZnF6", "space_group": "C2/c", "property": "Bader charges", "method": {"name": "r²SCAN+U (U = 3 eV on Cu), with Bader's analysis of the density", "program": "our DFT code", "known_error": "In our tests on over 100 crystals, our DFT code's and VASP's mean charges of an element differed by 0.01 e in the median, and by about 0.3 e at most, in perchlorates, where our DFT code's match a calculation with all the electrons."}, "notes": ["A Bader charge is not an oxidation state: in a salt it's usually smaller, and in an alloy it also counts how the atoms share the space.", "Our own script averages the atoms' charges, and gives any maximum of the density on a bond between two like atoms of a non-metal or metalloid to those atoms.", "The remaining notes are on the crystal's structure and ground state.", "r²SCAN+U can choose the wrong magnetic order, or give one to a crystal that really has none.", "Where Cu is beyond divalent, the gap and the moments can be false: r²SCAN with a U gave both to LaCuO₃, whose films are paramagnetic metals (Wang et al., arXiv:2504.07369, 2025).", "With a U, an order of the d orbitals can distort a crystal far more than it really does."], "caution": "The crystal's structure or ground state is in some doubt; see the notes after the results.", "structure": {"cell": {"a": 5.387, "b": 8.956, "c": 9.502, "beta": 93.56}, "sites": [["Ag", "4a", 0, 0, 0], ["Cu", "4e", 0, 0.3456, 0.25], ["Zn", "4e", 0, 0.6842, 0.25], ["F", "8f", 0.1505, 0.4927, 0.8618], ["F", "8f", 0.1647, 0.1571, 0.8751], ["F", "8f", 0.1877, 0.197, 0.3531]], "relaxed_in": "r²SCAN+U (U = 3 eV on Cu)", "starting_structure": "a calculated one from the Alexandria database"}, "values": {"mean_charges_e": {"Ag": 1.29, "Cu": 1.45, "Zn": 1.53, "F": -0.71}, "mean_basin_volumes_Å3": {"Ag": 15.8, "Cu": 8.9, "Zn": 8.5, "F": 13.5}}, "ground_state": {"method": "r²SCAN+U", "program": "our DFT code", "energy_above_hull_meV_per_atom": 29, "magnetic_order": "antiferromagnetic"}, "notes_on_the_results": {"notes": ["The remaining notes are on the crystal's structure and ground state.", "The crystal's relaxation began in space group P-31c with 18 atoms in the primitive cell, and didn't keep that symmetry.", "The crystal has moments on Ag, which has no U, and in our tests on such compounds the gap in r²SCAN+U was typically a third of HSE06's."]}, "run_times": {"this_property": ["Our DFT code, r²SCAN+U single point with Bader charges (36 atoms, 96 k-points, spin-polarised): 85 s on 16 vCPUs (AMD EPYC)."]}}